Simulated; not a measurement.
{"formula": "Ba2UTiS6", "space_group": "C2/m", "property": "plasma frequency and Fermi velocity", "method": {"name": "r²SCAN+rVV10", "program": "The DFT code and BoltzTraP2 26.3.1", "known_error": "In our tests on 28 metals, its plasma frequencies missed the measured ones by 13% in the median and were mostly too high, most of all in the magnets Fe and FeSn, at 1.7 and 2.6 times the measured."}, "notes": ["BoltzTraP2 interpolated the bands from 595 irreducible k-points. The sums over the Fermi surface are at 300 K, without spin–orbit coupling. The plasma frequency is Drude's, unscreened. All electrons are taken to have one mean free path λ, which isn't calculated. Correlations that make electrons heavier are left out.", "In reality an actinide's 5f bands are much changed by spin–orbit coupling and by correlation, which are left out, so these figures are only a rough guide wherever those bands reach the Fermi level.", "These are the figures of the magnetic order that is given, and can change much with that order.", "The remaining notes are on the crystal's structure and ground state.", "A partly filled 5f shell has several states in r²SCAN, and a calculation can end in one that is up to 0.1 eV per atom above the lowest, with another gap and another ranking of the magnetic orders.", "The ground state's moments on uranium are the spins alone, without the orbital moments that spin–orbit coupling brings. The real moments on uranium, and their order, may be quite different, or they may vanish.", "r²SCAN puts the filled 5f levels of uranium too high and the empty ones too low, which can close a gap, and then makes its magnetic order unreliable.", "Without a U, r²SCAN+rVV10 can turn an insulating sulfide or selenide with moments into a metal, as r²SCAN did GaV₄S₈ in our tests, though most such metals had no gap in HSE06 either.", "r²SCAN+rVV10 can give a metal moments that are too large, or that the real one lacks, and can choose the wrong order."], "structure": {"cell": {"a": 12.164, "b": 7.008, "c": 7.139, "beta": 125.65}, "sites": [["Ba", "4i", 0.2484, 0, 0.7441], ["U", "2a", 0, 0, 0], ["Ti", "2d", 0, 0.5, 0.5], ["S", "4i", 0.2587, 0, 0.1952], ["S", "8j", 0.0338, 0.257, 0.2925]], "relaxed_in": "r²SCAN+rVV10", "starting_structure": "a calculated one from the Alexandria database"}, "values": {"plasma_frequency_eV": 0.75, "rms_fermi_velocity_1e5_m_per_s": 1.25, "resistivity_times_mean_free_path_1e-16_ohm_m2": 123, "lowest_plasma_frequency_eV": 0.63, "highest_plasma_frequency_eV": 0.86, "resistivity_times_mean_free_path_along_best_axis_1e-16_ohm_m2": 105, "resistivity_times_mean_free_path_along_worst_axis_1e-16_ohm_m2": 154, "spin_polarisation_of_current_percent": 100}, "ground_state": {"method": "r²SCAN+rVV10", "program": "dft", "energy_above_hull_meV_per_atom": 30, "magnetic_order": "ferromagnetic"}, "notes_on_the_results": {"notes": ["The plasma frequency is 0.86 eV at 20° from the normal to the bc plane, 0.73 along b and 0.63 at 20° from c, with a root mean square of 0.75.", "The resistivity times λ is 105 × 10⁻¹⁶ Ω m² at 20° from the normal to the bc plane, 119 along b and 154 at 20° from c, with a harmonic mean of 123.", "The mean plasma frequency is 0.75 eV for the majority spin and 0.00 eV for the minority spin, which add in squares. In these sums the two spins have 0.34 and 0.00 states per eV and atom. With one relaxation time, the current's spin polarisation is 100%, in favour of the majority spin."]}, "run_times": {"this_property": ["r²SCAN+rVV10 single point with band energies, 5 runs (10 atoms, 384 k-points, spin-polarised): from 51 s (bands at 88 k-points) to 89 s (bands at 320 k-points) on 16 vCPUs (Intel Xeon), summing to 6.1 min.", "BoltzTraP2, band interpolation and Boltzmann transport, 3 runs (10 atoms, 5 bands): from 2 s (238 irreducible k-points) to 3 s (595 irreducible k-points) on 4 vCPUs (AMD EPYC), summing to 8 s.", "Together these used 98 vCPU-minutes."]}}